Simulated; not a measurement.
{"formula": "TlBaO2Br", "space_group": "Cmcm", "property": "Bader charges", "method": {"name": "r²SCAN, with Bader's analysis of the density", "program": "our DFT code", "known_error": "In our tests on over 100 crystals, our DFT code's and VASP's mean charges of an element differed by 0.01 e in the median, and by about 0.3 e at most, in perchlorates, where our DFT code's match a calculation with all the electrons."}, "notes": ["A Bader charge is not an oxidation state: in a salt it's usually smaller, and in an alloy it also counts how the atoms share the space.", "Our own script averages the atoms' charges, and gives any maximum of the density on a bond between two like atoms of a non-metal or metalloid to those atoms.", "The values leave out spin–orbit coupling.", "The remaining notes are on the crystal's structure and ground state.", "The gap in r²SCAN is typically 20 to 30% too narrow, by our tests."], "values": {"mean_charges_e": {"Tl": 1.29, "Ba": 1.63, "Br": -0.67, "O": -1.13}, "mean_basin_volumes_Å3": {"Tl": 19.8, "Ba": 25.5, "Br": 31.8, "O": 16.9}}, "structure": {"cell": {"a": 4.457, "b": 12.402, "c": 8.019}, "sites": [["Tl", "4a", 0, 0, 0], ["Ba", "4c", 0, 0.279, 0.25], ["Br", "4c", 0, 0.5591, 0.25], ["O", "8f", 0, 0.1561, 0.5507]], "relaxed_in": "r²SCAN", "starting_structure": "a calculated one from the Alexandria database"}, "ground_state": {"method": "r²SCAN", "program": "our DFT code", "energy_above_hull_meV_per_atom": 80, "magnetic_order": "none"}, "notes_on_the_results": {"notes": ["The remaining notes are on the crystal's structure and ground state.", "The crystal lies 80 meV per atom above another structure of this formula, one from our own calculations in space group C2/m."]}, "run_times": {"this_property": ["Our DFT code, r²SCAN single point with Bader charges (10 atoms, 162 k-points): 20 s on 4 vCPUs (Intel Xeon)."]}}